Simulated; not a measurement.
{"formula": "PdMo(NH3)4O4", "space_group": "I4_1/amd", "property": "band gap", "method": {"name": "HSE06, without phonons or spin–orbit coupling, but for the values that name the coupling", "program": "dft", "known_error": "In our tests on crystals of molecules or rare-gas atoms, HSE06's gap was 2 to 4.6 eV narrower than our G₀W₀'s and 3.8 narrower than one measured band gap, though 0.3 above one edge of absorption."}, "notes": ["If this gap lies between the filled and the empty d levels of Pd, excitations within that shell can absorb light far below it.", "Coordinates of k are in the reciprocal axes of the conventional cell."], "structure": {"origin_choice": 2, "cell": {"a": 7.394, "c": 15.436}, "sites": [["Pd", "4a", 0, 0.75, 0.125], ["Mo", "4b", 0, 0.25, 0.375], ["O", "16h", 0, 0.0538, 0.3094], ["N", "16h", 0, 0.0264, 0.1254], ["H", "16h", 0, 0.0614, 0.19], ["H", "32i", 0.1113, 0.0835, 0.0968]], "relaxed_in": "r²SCAN+rVV10", "starting_structure": "a measured one from the Crystallography Open Database"}, "values": {"band_gap_eV": 5.06, "gap_type": "indirect, but nearly direct", "valence_top_at": "zone-boundary point k = (0.5, 0.5, 0.5)", "conduction_bottom_at": "Γ", "least_direct_gap_eV": 5.08, "least_direct_gap_at": "Γ", "band_gap_with_spin_orbit_eV": 5.01}, "ground_state": {"method": "r²SCAN+rVV10", "program": "dft", "energy_above_hull_meV_per_atom": 0, "band_gap_eV": 3.49, "magnetic_order": "none"}, "notes_on_the_results": {"notes": ["The gap with spin–orbit coupling is HSE06's, less the 0.05 eV that the coupling takes from the gap in r²SCAN on this structure."]}, "run_times": {"this_property": ["HSE06 single point with band energies (44 atoms, 16 k-points, bands at 5 k-points): 47 s on 16 vCPUs (Intel Xeon).", "r²SCAN single point (44 atoms, 3×3×3 k-mesh): 13 s on 4 vCPUs (Intel Xeon).", "r²SCAN single point (44 atoms, 5×5×5 k-mesh): 5 s on 16 vCPUs (AMD EPYC).", "r²SCAN single point with band energies, 3 runs (44 atoms, 3×3×3 k-mesh): from 9 s (bands at 21 k-points) to 14 s (bands at 10 k-points) on 16 vCPUs (Intel Xeon), summing to 35 s.", "r²SCAN single point with band energies (44 atoms, 3×3×3 k-mesh, bands at 5 k-points): 14 s on 4 vCPUs (Intel Xeon).", "r²SCAN+SOC single point with band energies (44 atoms, 3×3×3 k-mesh, with a search for the band edges over many further k-points): 28 s on 16 vCPUs (Intel Xeon).", "Together these used 32 vCPU-minutes.", "Of these, the runs added for a study of the band edges with spin–orbit coupling (methods run: r²SCAN, r²SCAN+SOC) used 20 vCPU-minutes.", "A calculation may also rest on runs that weren't added for it."]}}